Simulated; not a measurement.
{"formula": "C12H12Cl2CoN2", "space_group": "P-1", "property": "magnetic ground state among collinear orders", "method": {"name": "r²SCAN+rVV10", "program": "dft", "known_error": "On insulators without a U in our tests, it told rightly whether a magnet has a net moment or is an antiferromagnet in 124 of 135, missed measured ordered moments by 0.4 μB on average, and gave an order to 9 of 22 that really have none. Its competing phases and elements may have used one too. Put on one zero, their energies agreed within 0.13 meV per atom in nine of ten, but about one magnetic run in fifty ended in another state."}, "notes": ["The moments are spins alone, and a site's is that within a sphere whose radius is about 0.4 of its atom's shortest bond.", "A label such as N1 counts that element's sites, in the structure's order.", "Without a U, the gap in r²SCAN+rVV10 of a compound with moments on an open d shell can be several times too narrow."], "caution": "Some of these results are doubtful; see the notes after them.", "values": {"magnetic_order": "antiferromagnetic", "kind_of_order_is_decided_in_this_method": false, "net_moment_μB_per_formula_unit": 0.0, "site_moments_μB": {"N1": [0.03, -0.03], "N2": [0.03, -0.03], "Co": [2.39, -2.39], "Cl1": [0.07, -0.07], "Cl2": [0.07, -0.07]}, "list_of_orders": [{"order": "spins opposed in none of the Co–Co pairs at 5.28 Å, all at 6.75 Å, all at 7.13 Å and all at 8.73 Å", "energy_meV_per_magnetic_atom": -0.2}, {"order": "the ground state's order (spins opposed in none of the Co–Co pairs at 5.28 Å, all at 6.75 Å, all at 7.13 Å and none at 8.73 Å)", "energy_meV_per_magnetic_atom": -0.1}, {"order": "spins opposed in none of the Co–Co pairs at 5.28 Å, none at 6.75 Å, all at 7.13 Å and all at 8.73 Å", "energy_meV_per_magnetic_atom": -0.1}, {"order": "spins opposed in none of the Co–Co pairs at 5.28 Å, all at 6.75 Å, none at 7.13 Å and all at 8.73 Å", "energy_meV_per_magnetic_atom": -0.1}, {"order": "spins opposed in all of the Co–Co pairs at 5.28 Å, none at 6.75 Å, all at 7.13 Å and all at 8.73 Å", "energy_meV_per_magnetic_atom": 0.0}, {"order": "parallel spins", "energy_meV_per_magnetic_atom": 0}]}, "structure": {"cell": {"a": 5.283, "b": 8.732, "c": 13.589, "alpha": 86.93, "beta": 82.76, "gamma": 86.62}, "sites": [["N", "2i", 0.1401, 0.1797, 0.334], ["N", "2i", 0.2311, 0.8844, 0.1849], ["H", "2i", 0.0225, 0.9602, 0.8768], ["H", "2i", 0.0172, 0.7151, 0.7853], ["H", "2i", 0.0476, 0.7676, 0.4248], ["H", "2i", 0.1646, 0.5575, 0.9065], ["H", "2i", 0.2258, 0.1553, 0.9612], ["H", "2i", 0.2686, 0.0853, 0.4627], ["H", "2i", 0.2659, 0.4171, 0.9929], ["H", "2i", 0.2853, 0.5032, 0.1595], ["H", "2i", 0.3106, 0.5045, 0.423], ["H", "2i", 0.342, 0.5579, 0.6844], ["H", "2i", 0.467, 0.7142, 0.2406], ["H", "2i", 0.4672, 0.3565, 0.5701], ["Co", "2i", 0.3897, 0.0511, 0.2465], ["C", "2i", 0.012, 0.6567, 0.0923], ["C", "2i", 0.0291, 0.7221, 0.705], ["C", "2i", 0.0411, 0.9198, 0.1296], ["C", "2i", 0.0479, 0.7511, 0.5045], ["C", "2i", 0.0724, 0.1898, 0.9173], ["C", "2i", 0.0992, 0.4652, 0.9596], ["C", "2i", 0.1294, 0.1656, 0.4335], ["C", "2i", 0.2095, 0.6207, 0.1504], ["C", "2i", 0.2115, 0.6345, 0.6474], ["C", "2i", 0.2243, 0.6478, 0.5442], ["C", "2i", 0.3129, 0.7364, 0.1952], ["C", "2i", 0.4158, 0.5594, 0.475], ["Cl", "2i", 0.3476, 0.069, 0.6556], ["Cl", "2i", 0.4771, 0.7901, 0.8813]], "relaxed_in": "r²SCAN+rVV10", "starting_structure": "a measured one from the Crystallography Open Database"}, "ground_state": {"method": "r²SCAN+rVV10", "program": "dft", "energy_above_hull_meV_per_atom": 182}, "notes_on_the_results": {"notes": ["By their coarse meshes of k-points, the list's energies can be several meV off.", "The lowest orders that were compared lie within 1 meV per magnetic atom of each other, so in this method the crystal would order only below about 10 K, if at all, unless other pairs of spins couple more strongly.", "Its volume ends 6% smaller than in the measured structure from which it began. The calculation leaves out thermal and zero-point expansion.", "The magnetic order is undecided, since the lowest states are too close to rank with confidence. One of them has a net moment of 3.0 μB per formula unit, and the values are for another. Spins are parallel out to 5.28 Å, and opposed in all of the Co–Co pairs at 6.75 Å and in all at 7.13 Å. The spins form alternating (001) layers, 6.6 to 6.8 Å apart.", "This is the lowest state found from 17 collinear starts. The list's distances and energies, per Co, are from rougher runs with fewer k-points, on the structure relaxed from parallel spins. With the full k-points, and relaxed only where that promised a gain, this state lies 0.1 meV per Co below parallel spins. Relaxing this order promised next to no gain, so its structure is the one to which the parallel start relaxed. The list leaves out further states, from −0.1 up."]}}